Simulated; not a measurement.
{"formula": "PtSnO4", "space_group": "I4_1md", "property": "large polarons", "method": {"name": "r²SCAN, by Fröhlich's model and Feynman's solution of it, from the band masses, the Born charges and the vibrations at Γ", "program": "dft", "known_error": "In our tests on six simple semiconductors and halides, the electrons' coupling lay within 20% of the value that follows from measurements in five (listed by Devreese, arXiv:cond-mat/0004497) and was half of it in CuCl (whose measured phonon we took from memory), and holes, edges of d or f bands and compounds of Pb, Bi or Po weren't tested."}, "notes": ["Spin–orbit coupling is left out. Where an edge is made of the levels of Pt or Sn, other than s levels, it can change that carrier's mass severalfold, and the other values change with the mass.", "Masses are in electron masses, at the polar phonons' energy from each band edge, and α is the Fröhlich coupling. The model leaves out short-range forces, which can trap a carrier whatever its α.", "Here k is in the reciprocal vectors of the cell that is given.", "The remaining notes are on the crystal's structure and ground state.", "In our tests on compounds of Rh, Ir, Pd, Pt or Au with oxygen or a halogen, the gap in r²SCAN was typically 30 to 50% narrower than HSE06's, which may itself be too wide."], "caution": "Some of these results are doubtful; see the notes after them.", "structure": {"cell": {"a": 6.564, "c": 6.4}, "sites": [["Pt", "4a", 0, 0, 0], ["Sn", "4a", 0, 0, 0.4945], ["O", "8b", 0, 0.3073, 0.0001], ["O", "8b", 0, 0.309, 0.4929]], "relaxed_in": "r²SCAN", "starting_structure": "a calculated one, made by putting other elements into a structure from the Materials Project or the Crystallography Open Database and relaxing it with the learned potential PET-OMat"}, "values": {"electron_frohlich_coupling": 0.819, "electron_polaron_binding_meV": 43, "electron_polaron_mass_m_e": 0.59, "hole_frohlich_coupling": 1.76, "hole_polaron_binding_meV": 94, "hole_polaron_mass_m_e": 3.5, "mean_longitudinal_polar_phonon_meV": 52}, "ground_state": {"method": "r²SCAN", "program": "dft", "energy_above_hull_meV_per_atom": 18, "magnetic_order": "none"}, "notes_on_the_results": {"notes": ["ε∞ is 6.49 and ε₀ is 11.8, and 1/ε∞ − 1/ε₀, as a mean over directions, is 0.0695. The longitudinal polar modes that screen most lie between 16 and 93 meV. One mean stands for them only roughly.", "Electrons, at a point near k = (0, 0, 0.86): the conductivity mass is 0.51, and α uses ⟨√m⟩² = 0.49. Summed over the polar modes, α is 0.82, and with a mean phonon of 52 meV the length √(ħ/2mω) is 12.3 Å. The polaron is bound by 43.0 meV, and its mass is 0.59.", "Holes, at a point near k = (0, 0, 0.7): the conductivity mass is 2.5, and α uses ⟨√m⟩² = 2.2. Summed over the polar modes, α is 1.76, and with a mean phonon of 52 meV the length √(ħ/2mω) is 5.7 Å. The polaron is bound by 93.5 meV, and its mass is 3.5. So heavy a carrier, with so short a length, may really be a small polaron, which this model doesn't describe.", "Each band within 0.12 eV of an edge is calculated out to 0.4 Å⁻¹ from it, and interpolated smoothly between the calculated directions. The conductivity mass is from the carriers' mean squared speed in those bands, by Boltzmann's weights. Their kT is set to two fifths of the phonons' energy, so that a parabolic band's current would be carried at that energy.", "For the coupling and the range of masses, a band is taken as a parabola in each direction, which understates α and the polaron's mass where it flattens further out. Where it doesn't reach the phonons' energy, the parabola is fitted where it comes nearest to that, and is rough. In the coupling, a split-off band counts by its Boltzmann factor at 300 K, or is left out if it's over 0.04 eV away and flat in some direction. A polaron's mass is the conductivity mass times the factor that Feynman's whole solution gives for the ellipsoid that best fits its band.", "With so narrow a calculated gap, ε∞ and a light band's mass can be far off, and the polarons' values with them."]}, "run_times": {"this_property": ["r²SCAN DFPT Γ-point phonons, permittivity and Born charges with their ground state (12 atoms, 192 k-points, further k-points of its own for the field's response): 52 s on 16 vCPUs (AMD EPYC).", "r²SCAN single point with band energies, 2 runs (12 atoms, 4×4×4 k-mesh, bands at 49 k-points): 14 to 24 s each on 4 vCPUs.", "Together these used 16 vCPU-minutes."]}}